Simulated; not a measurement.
{"material": "I4/mcm Ta₂B(001) on P4/mmm Ba₂Nb₅O₉(001)", "family": "joints between two conductors", "design": {"substrate": "Ba2Nb5O9", "film": "Ta2B", "fit": 1}, "method": "One abrupt interface between two stoichiometric slabs in vacuum, at 0 K, with the film strained to the substrate. Indices are on the axes of each space group's standard setting. Each crystal was relaxed beforehand in r²SCAN+rVV10 in VASP. The learned potential PET-MAD ranked its faces and endings, and with D3 chose the arrangement, and but for magnetic metals and some other magnets set the film's thinning and inner displacements and each slab's far face, which DFT holds as they are. r²SCAN+rVV10 in our DFT code (PAW, 480 eV, dipole correction) relaxed up to 6 Å on each side of the interface, and the same atoms of each slab alone, for up to three pairs of endings. The values are those of the pair with the highest work of separation less the cost of its two cuts, which is the potential's less what the bare slabs gain in DFT.", "check_against_measurements": {"summary": "The works were compared with published values for 30 pairs. The 6 pairs of solid elements, whose values rest on estimated surface energies, were 0.27 J/m² off (root mean square), but the 24 of a metal on a carbide, nitride or boride, mostly measured as liquid drops and then raised by 28% (the median by which the solid metals' calculated surface energies exceed their liquids' measured surface tensions), were 1.3 J/m² too high on average, and their differences hardly beat predicting none (1.15 against 1.26 J/m²). The work functions of 41 faces, nearly all of elements, were 0.31 eV off, and 0.11 eV too low on average. Works between other compounds, and the distance, are unchecked. About a fifth of the library was added after this comparison: most of its magnets, ordered alloys and semimetals, every crystal of over 24 atoms, and those with Pr, Nd or a noble gas.", "properties": {"work of separation": {"bar": "missed, with an error in a change of 1.18 J/m², against a bar of 0.45 and 1.44 for predicting no change", "least_change_taken_as_resolved": "1.45 J/m²"}, "contact potential": {"bar": "missed, with an error in a change of 0.41 eV, against a bar of 0.30 and 0.82 for predicting no change", "least_change_taken_as_resolved": "0.45 eV"}}}, "warnings": ["Nothing tests how far the two crystals would react in time, or whether this interface could be grown. Other faces, endings or oxygen contents can give very different values."], "substrate": {"formula": "Ba2Nb5O9", "space_group": "P4/mmm", "lattice_lengths_A": [4.168, 4.168, 12.203], "face": "(001)", "cells_in_the_ending": 1, "outer_planes_before_relaxing": "NbO₂, Nb₂O at 2.1 Å", "on_the_relaxed_bare_face": "each element's outermost atom lies at a depth of 0.0 Å for O, 0.1 Å for Nb and 6.1 Å for Ba", "bare_work_function_eV": 3.08}, "film": {"formula": "Ta2B", "space_group": "I4/mcm", "lattice_lengths_A": [5.768, 5.768, 4.861], "face": "(001)", "cells_in_the_ending": 1, "outer_planes_before_relaxing": "Ta₄, B₂ at 1.2 Å, Ta₄ at 2.4 Å", "on_the_relaxed_bare_face": "each element's outermost atom lies at a depth of 0.0 Å for Ta and 1.1 Å for B", "note": "The lattice lengths are the unstrained crystal's, and the bare levels the strained film's.", "bare_work_function_eV": 4.92}, "fit": "1 cell of Ta₂B(001) on 2 of Ba₂Nb₅O₉(001), with [100] along [110], in 34.7 Å² and 62 atoms; the film is strained by +2.2% and +2.2% in the plane and −1.6% along its normal", "values": {"work_of_separation_J_per_m2": 3.27, "shortest_distance_across_A": 2.11, "contact_potential_eV": 1.84}, "standard_errors": {}, "definitions": {"work_of_separation_J_per_m2": "The energy to part the interface into two relaxed slabs, with the film still strained.", "shortest_distance_across_A": "The shortest distance between an atom of the substrate and one of the film.", "contact_potential_eV": "The film's work function less the substrate's, on the bare faces that join."}, "search": ["the learned potential PET-MAD, with D3's dispersion, relaxed 48 placings of 6 pairs of endings, and has a work of separation of 3.82 J/m² for this one", "Ba₂Nb₅O₉ ends, before relaxing and in one cell of its face, in NbO₂, Nb₂O at 2.1 Å", "Ta₂B ends, before relaxing and in one cell of its face, in Ta₄, B₂ at 1.2 Å, Ta₄ at 2.4 Å"], "other_endings": ["in the same DFT with Ta₂B ending in B, Ta₄ at 1.2 Å, B₂ at 2.4 Å (the cut goes through a plane of B₂, and leaves it partly filled, with B), which ranks 0.63 J/m² behind: contact potential +2.10 eV and work of separation 2.68 J/m², with a bare work function of 5.18 eV for Ta₂B and B–Nb nearest across (its joined cell's furthest atom, of B, moved 1.05 Å)", "in the same DFT with Ta₂B ending in B₂, Ta₄ at 1.2 Å, B₂ at 2.4 Å, which ranks 1.16 J/m² behind: contact potential +2.38 eV and work of separation 2.16 J/m², with a bare work function of 5.46 eV for Ta₂B and B–Nb nearest across (its joined cell's furthest atom, of B, moved 0.82 Å)"], "bonding": "shortest distance across 2.11 Å (Ta–O, the film's atom first); contacts within 1.17 times their covalent radii and 0.7 Å of both atoms' shortest: Ta–O 11.5 per nm² at 2.11 Å, B–Nb 2.9 per nm² at 2.70 Å", "structure": {"cell_A": [[4.168, 4.168, 0.0], [-4.168, 4.168, 0.0], [0.0, 0.0, 35.84]], "symbols": "Ba O Nb O O O Ba O O Nb Nb Nb O Nb O O Ba O Nb O O O Ba O O Nb Nb Nb O Nb O O B B Ta Ta Ta Ta B B Ta Ta Ta Ta B B Ta Ta Ta Ta B B Ta Ta Ta Ta B B Ta Ta Ta Ta", "substrate_atoms": 32, "positions_from_the_learned_potential_A": [[-4.16, 4.17, 6.83], [-2.09, 6.25, 6.7], [-2.08, 6.25, 8.68], [-0.0, 2.08, 8.66], [-2.08, 4.16, 8.66], [-2.09, 6.25, 10.65], [-4.17, 4.17, 10.8], [0.0, 2.1, 12.69], [-2.1, 4.17, 12.69], [-2.08, 6.25, 12.83], [-0.04, 2.11, 14.81], [-2.11, 4.12, 14.81], [-4.17, 4.17, 14.81], [-2.08, 6.25, 17.12], [0.01, 2.43, 16.9], [-2.43, 4.17, 16.9], [0.01, 4.17, 6.83], [2.08, 6.25, 6.7], [2.08, 6.25, 8.68], [-0.0, 6.25, 8.66], [2.09, 4.16, 8.66], [2.08, 6.25, 10.65], [0.0, 4.17, 10.8], [-0.0, 6.24, 12.69], [2.1, 4.17, 12.69], [-2.08, 2.08, 12.84], [0.04, 6.23, 14.81], [2.11, 4.2, 14.81], [0.0, 4.17, 14.81], [-2.08, 2.09, 16.93], [-0.0, 5.9, 16.91], [2.43, 4.16, 16.9], [2.09, 6.25, 29.14], [-2.08, 6.25, 29.14], [0.0, 5.58, 28.53], [0.0, 2.75, 28.53], [2.75, 4.17, 28.52], [-2.75, 4.17, 28.53], [-2.08, 6.25, 27.33], [-2.08, 2.08, 27.32], [0.0, 1.39, 26.13], [0.0, 6.94, 26.13], [-1.39, 4.17, 26.13], [1.39, 4.17, 26.13], [2.09, 6.25, 24.91], [-2.08, 6.25, 24.91], [0.02, 5.55, 23.73], [-0.02, 2.78, 23.74], [2.79, 4.18, 23.73], [-2.78, 4.15, 23.74], [-2.08, 6.25, 22.66], [-2.08, 2.08, 22.36], [0.06, 1.38, 21.35], [-0.05, 6.95, 21.34], [-1.38, 4.22, 21.34], [1.39, 4.11, 21.34], [-2.08, 2.08, 20.36], [-2.08, 6.25, 19.91], [0.06, 5.6, 18.96], [-0.05, 2.73, 18.96], [2.74, 4.22, 18.96], [-2.73, 4.12, 18.96]], "relaxed_positions_A": [[-4.16, 4.17, 6.83], [-2.09, 6.25, 6.7], [-2.08, 6.25, 8.68], [-0.0, 2.08, 8.66], [-2.08, 4.16, 8.66], [-2.09, 6.25, 10.65], [-4.17, 4.17, 10.8], [-0.0, 2.11, 12.69], [-2.11, 4.17, 12.69], [-2.08, 6.25, 12.83], [0.0, 2.1, 14.79], [-2.1, 4.17, 14.79], [-4.17, 4.17, 14.79], [-2.08, 6.25, 17.13], [0.0, 2.39, 16.87], [-2.39, 4.17, 16.87], [0.01, 4.17, 6.83], [2.08, 6.25, 6.7], [2.08, 6.25, 8.68], [-0.0, 6.25, 8.66], [2.09, 4.16, 8.66], [2.08, 6.25, 10.65], [0.0, 4.17, 10.8], [-0.0, 6.22, 12.69], [2.11, 4.17, 12.69], [-2.08, 2.08, 12.84], [-0.0, 6.23, 14.79], [2.1, 4.16, 14.79], [-0.0, 4.17, 14.79], [-2.08, 2.08, 16.94], [-0.0, 5.94, 16.87], [2.39, 4.16, 16.87], [2.08, 6.25, 29.16], [-2.08, 6.25, 29.16], [-0.0, 5.58, 28.55], [-0.0, 2.75, 28.55], [2.75, 4.17, 28.55], [-2.75, 4.17, 28.55], [-2.08, 6.25, 27.35], [-2.08, 2.08, 27.35], [0.0, 1.39, 26.15], [-0.0, 6.94, 26.15], [-1.39, 4.17, 26.15], [1.39, 4.17, 26.15], [2.08, 6.25, 24.94], [-2.08, 6.25, 24.93], [0.02, 5.54, 23.77], [-0.02, 2.79, 23.77], [2.79, 4.18, 23.77], [-2.79, 4.15, 23.77], [-2.08, 6.25, 22.66], [-2.08, 2.08, 22.39], [0.05, 1.39, 21.36], [-0.05, 6.94, 21.36], [-1.39, 4.21, 21.36], [1.39, 4.12, 21.36], [-2.08, 2.08, 20.34], [-2.08, 6.25, 19.83], [0.07, 5.58, 18.95], [-0.07, 2.75, 18.95], [2.75, 4.24, 18.95], [-2.76, 4.1, 18.95]], "largest_force_eV_per_A": 0.059}, "run_times": ["structure search with the learned potential PET-MAD and D3 (62 atoms): 170 s on 16 vCPUs (AMD EPYC).", "r²SCAN+rVV10 relaxation of a slab in our DFT code, 4 runs (32 to 62 atoms): 149 to 2,330 s each on 16 vCPUs (AMD EPYC).", "r²SCAN+rVV10 single point of a slab in our DFT code, 4 runs (32 to 62 atoms): 63 to 423 s each on 16 vCPUs (AMD EPYC, Intel Xeon).", "r²SCAN+rVV10 relaxation of a slab in our DFT code, 3 runs (30 atoms): 53 to 88 s each on 16 vCPUs (AMD EPYC).", "r²SCAN+rVV10 single point of a slab in our DFT code, 3 runs (30 atoms): 21 to 40 s each on 16 vCPUs (AMD EPYC)."]}